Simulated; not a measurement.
{"formula": "SbP5O15", "space_group": "P2_1/m", "property": "spin–orbit splittings at the band edges", "method": {"name": "r²SCAN with spin–orbit coupling", "program": "dft", "known_error": "In our tests on 11 semiconductors with no atom heavier than tellurium, r²SCAN's split-off energies were typically 5% under the measured ones (in Carrier and Wei, arXiv:cond-mat/0403409), while its gaps are usually too narrow, and its spin splittings have had only one test against measurement (Sakano et al., arXiv:1205.3005)."}, "notes": ["The bands, and so the gap, were made self-consistent with spin–orbit coupling, with no atom moved.", "The crystal has an inversion, which with time reversal keeps every level twofold, so no band's spins are split.", "Coordinates of k are in the reciprocal axes of the conventional cell.", "The remaining notes are on the crystal's structure and ground state.", "The gap in r²SCAN+rVV10 is typically 20 to 30% too narrow, by our tests."], "caution": "The crystal's structure or ground state is in some doubt; see the notes after the results.", "values": {"r²SCAN_gap_without_the_coupling_eV": 1.61, "r²SCAN_gap_with_the_coupling_eV": 1.61, "valence_top_at": "near k = (0.5, 0.08, −0.08)", "conduction_bottom_at": "Γ", "valence_spin_splitting_meV": 0, "valence_spin_splitting_coefficient_α_eV_Å": 0, "conduction_spin_splitting_meV": 0, "conduction_spin_splitting_coefficient_α_eV_Å": 0}, "structure": {"cell": {"a": 5.253, "b": 13.673, "c": 7.707, "beta": 102.21}, "sites": [["Sb", "2a", 0, 0, 0], ["P", "2e", -0.1876, 0.25, 0.5719], ["P", "4f", 0.1755, 0.582, 0.6611], ["P", "4f", 0.4906, 0.6416, 1.0107], ["O", "2e", -0.0494, 0.25, 0.7579], ["O", "2e", 0.4975, 0.25, 0.9217], ["O", "2e", 0.5297, 0.25, 0.5059], ["O", "4f", -0.0407, 0.5634, 0.7729], ["O", "4f", -0.0543, 0.1614, 0.4703], ["O", "4f", 0.2368, 0.101, -0.0608], ["O", "4f", 0.2974, 0.4962, 0.6049], ["O", "4f", 0.3038, 0.5848, 0.0991], ["O", "4f", 0.3925, 0.6461, 0.8085]], "relaxed_in": "r²SCAN+rVV10", "starting_structure": "a calculated one from the Materials Project"}, "ground_state": {"method": "r²SCAN+rVV10", "program": "dft", "energy_above_hull_meV_per_atom": 96, "magnetic_order": "none"}, "notes_on_the_results": {"notes": ["Without the coupling, neither edge is a threefold level that lies clear of the other bands, so no split-off energy is given.", "The remaining notes are on the crystal's structure and ground state.", "The crystal's relaxation moved far from the starting structure."]}, "run_times": {"this_property": ["r²SCAN single point, 2 runs (42 atoms): 9 s (24 k-points) and 18 s (80 k-points) on 16 vCPUs (AMD EPYC).", "r²SCAN single point with band energies, 2 runs (42 atoms, 24 k-points): 20 s (bands at 42 k-points) and 22 s (bands at 56 k-points) on 16 vCPUs (AMD EPYC).", "r²SCAN+SOC single point with band energies (42 atoms, 24 k-points, with a search for the band edges over many further k-points): 40 s on 16 vCPUs (AMD EPYC).", "Together these used 29 vCPU-minutes."]}}